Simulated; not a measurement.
{"formula": "Ba6Rh2Ag", "space_group": "P-31m", "property": "magnetic moments under pressure", "method": {"name": "r²SCAN, from cells of slightly less and more volume with the shape and atoms relaxed, at 0 K", "program": "dft", "known_error": "In our tests of r²SCAN on three strongly magnetic metals, the net moment's fall with pressure was within 12% of the measured one in two of them, but three times too small in YFe₂, and in 29 crystals whose d ln m/d ln V was 1 or more, another meta-GGA found no magnetic order in half, and typically differed by a factor of two in the rest."}, "caution": "Some of these results are doubtful; see the notes after them.", "values": {"log_moment_slope_with_log_volume": null, "hydrostatic_bulk_modulus_GPa": 16.8}, "structure": {"cell": {"a": 7.803, "c": 7.649}, "sites": [["Ba", "6k", 0.3513, 0, 0.2239], ["Rh", "2c", "1/3", "2/3", 0], ["Ag", "1b", 0, 0, 0.5]], "relaxed_in": "r²SCAN", "starting_structure": "a calculated one from the Alexandria database"}, "ground_state": {"method": "r²SCAN", "program": "dft", "energy_above_hull_meV_per_atom": 21, "magnetic_order": "ferromagnetic", "kind_of_order_is_decided_in_this_method": false}, "notes_on_the_results": {"notes": ["With 2% less and more volume (steps of 0.02 in ln V), and the shape and atoms relaxed, in the same magnetic order, the pressure changes by +0.35 and −0.32 GPa, which is a bulk modulus of 16.8 GPa. Each 1% of volume changes a by 0.29% and c by 0.42%.", "The integral of the spin density's size, which is 0.07 μB per atom, changes by +4.41% when squeezed and by −2.60% when stretched. Those make no single slope, as where the spin state changes. The squeezed side alone gives a d ln m/d ln V of −2.21 and the stretched side −1.30, and neither counts as a result.", "The remaining notes are on the crystal's structure and ground state.", "The magnetic order is undecided, since no order with opposed spins was tried. DFT often gives a metal weak moments that the real one lacks, so this one's may not be real."]}, "run_times": {"this_property": ["r²SCAN relaxation in a fixed cell, 5 runs (9 atoms, 7×7×7 k-mesh, spin-polarised): from 50 s to 64 s (both of those: 1 step) on 16 vCPUs (AMD EPYC), summing to 4.6 min."]}}